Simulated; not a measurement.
{"formula": "La2Mg2Ru", "space_group": "C2/c", "property": "relaxed structure and formation energy", "method": {"name": "r²SCAN", "program": "dft", "known_error": "On alloys and other crystals with few anions or none in our tests, it missed measured formation enthalpies by 0.05 eV per atom and volumes by 1.5% on average. Its competing phases and elements may have used any of our builds. Put on one zero, their energies agreed within 0.13 meV per atom in nine of ten, but about one magnetic run in fifty ended in another state."}, "notes": ["A learned potential took the relaxation's first steps, and DFT finished it. No distortion of lower symmetry was looked for, except any that an order of spins or orbitals brings, so the crystal may be unstable against one.", "The hull is built from a list of measured and predicted phases of these elements, in the same method. Most of those were relaxed by a learned potential and then loosely by DFT, which in a few left the potential's cell as it was.", "In our tests the cohesive energies of 22 transition metals missed by 0.4 eV per atom on average, and a compound carries its elements' errors in proportion.", "The states at the Fermi level are averaged over about 0.1 eV.", "The formation energy is relative to double hcp La, hcp Mg and hcp Ru."], "structure": {"cell": {"a": 12.389, "b": 6.742, "c": 6.836, "beta": 111.35}, "sites": [["La", "8f", 0.1454, 0.0932, 0.0988], ["Mg", "8f", 0.0988, 0.4065, 0.471], ["Ru", "4e", 0, 0.7614, 0.25]], "relaxed_in": "r²SCAN", "before_relaxation": {"source": "a calculated one from the Alexandria database", "space_group": "C2/c", "cell": {"a": 12.279, "b": 6.628, "c": 6.942, "beta": 110.05}, "sites": [["La", "8f", 0.1468, 0.0905, 0.1087], ["Mg", "8f", 0.0996, 0.4063, 0.4697], ["Ru", "4e", 0, 0.7668, 0.25]]}}, "values": {"formation_energy_eV_per_atom": -0.171, "energy_above_hull_meV_per_atom": 64, "cohesive_energy_eV_per_atom": 3.69, "band_gap_eV": 0.0, "states_at_fermi_level_per_eV_per_atom": 0.89, "unenhanced_sommerfeld_coefficient_mJ_per_K2_per_mol_of_atoms": 2.09, "density_g_per_cm3": 5.34, "volume_Å3_per_atom": 26.59, "magnetic_order": "none", "dimensions_of_bonding": 3, "is_polar": false, "nearest_neighbours_Å": {"La–Ru": 2.6, "Mg–Ru": 2.85}, "neighbours": {"La": "2 Ru at 2.60 and 3.27 Å, 6 Mg at 3.45 to 3.60 Å and 4 La (1 at 3.58, 2 at 3.64 and 1 at 3.94 Å)", "Mg": "2 Ru at 2.85 and 2.86 Å, 4 Mg (1 at 2.91, 1 at 3.12 and 2 at 3.64 Å) and 6 La at 3.45 to 3.60 Å", "Ru": "4 La (2 at 2.60 and 2 at 3.27 Å) and 4 Mg (2 at 2.85 and 2 at 2.86 Å)"}, "lowest_mixture_of_other_formulas": [{"formula": "La5Mg2Ru3", "space_group": "I2_13", "share_of_atoms": 0.6, "formation_energy_eV_per_atom": -0.284, "structure_is_by_analogy": true}, {"formula": "LaMg3", "space_group": "Fm-3m", "share_of_atoms": 0.32, "formation_energy_eV_per_atom": -0.152, "structure_is_from": "the Materials Project"}, {"formula": "LaMg2Ru", "space_group": "Pnma", "share_of_atoms": 0.08, "formation_energy_eV_per_atom": -0.213, "structure_is_by_analogy": true}], "energy_above_that_mixture_meV_per_atom": 64}, "notes_on_the_results": {"notes": ["Another structure of this formula, one built by analogy with a form of Er₂Mg₂Ru, in space group I4/mmm, lies 33 meV per atom above the crystal.", "No lower state came from starting with parallel or opposed spins."]}, "run_times": {"relaxation_and_ground_state": ["The learned potential PET-MAD, first guess at the structure, which DFT may not use (10 atoms): 12 s on 4 vCPUs (AMD EPYC).", "r²SCAN single point, 2 runs (10 atoms): 12 s (120 k-points, light settings) and 32 s (48 k-points, spin-polarised) on 4 vCPUs (AMD EPYC).", "r²SCAN single point, 8 runs: from 11 s to 26 s (both of those: 10 atoms, 120 k-points, spin-polarised, light settings) on 16 vCPUs (AMD EPYC), summing to 2.1 min.", "r²SCAN relaxation (10 atoms, 162 k-points, 6 steps): 16 s on 16 vCPUs (AMD EPYC).", "r²SCAN single point with band energies (10 atoms, 180 k-points, bands at 242 k-points): 16 s on 16 vCPUs (AMD EPYC).", "Together these used 46 vCPU-minutes."]}}